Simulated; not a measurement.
{"formula": "MnNi2Rh", "space_group": "I-4m2", "property": "orbital make-up of the electronic states", "method": {"name": "r²SCAN, with Löwdin's projections of the states", "program": "our DFT code", "known_error": "In our tests on 61 crystals, our DFT code and VASP agreed within 0.05 eV on a centre and 1 point on a share nine times in ten, but another choice of orbitals often changes a share by 10 to 60% of itself, and typically moves a centre by 0.1 eV, or by 0.3 for an early metal's d and 0.7 for a metal's p."}, "notes": ["Our DFT code projects the states on free atoms' orbitals, made orthogonal by Löwdin's method, and our own script averages over energy, so counts and shares are approximate.", "A shell's centre is the mean energy of the middle 80% of its filled states, over all its element's atoms, and its marks are the means around their 10% and 90% points. Its count includes its share of the bonds, so a formally empty shell has one too.", "Energies are from the Fermi level, and states are counted down to −12 eV. A shell may have gaps between its marks, so its centre is a mean and needn't be a level. Weight in a distant band can pull a mark far out, and the centre too.", "Densities of states are of both spins, and are converged to about 5%, except beside narrow peaks and in dips. Those at the Fermi level are averaged over about 0.1 eV, so beside a steep edge they take in its tail.", "The rest of the states lies in shells that aren't named, such as most elements' outer s, or in no orbital, as between the atoms. Most metals' empty p shells aren't projected on, so their neighbours' counts and shares take in part of that weight.", "The remaining notes are on the crystal's structure and ground state.", "r²SCAN can give a metal moments that are too large, or that the real one lacks, and can choose the wrong order."], "structure": {"cell": {"a": 3.632, "c": 7.316}, "sites": [["Mn", "2a", 0, 0, 0], ["Ni", "2b", 0, 0, 0.5], ["Ni", "2c", 0, 0.5, 0.25], ["Rh", "2d", 0, 0.5, 0.75]], "relaxed_in": "r²SCAN", "starting_structure": "a calculated one from the Alexandria database"}, "values": {"filled_shells": {"Mn 3d": {"electrons_per_atom": 5.6, "centre_eV": -2.9, "lower_mark_eV": -4.8, "upper_mark_eV": -1.0}, "Ni 3d": {"electrons_per_atom": 8.8, "centre_eV": -2.0, "lower_mark_eV": -4.0, "upper_mark_eV": -0.6}, "Rh 4d": {"electrons_per_atom": 8.4, "centre_eV": -3.01, "lower_mark_eV": -5.0, "upper_mark_eV": -0.7}}, "states_at_the_fermi_level_per_eV_per_atom": 1.01, "mean_states_per_eV_per_atom_in_ranges_from_the_fermi_level": {"−1.5 to 0 eV": 1.78, "−0.3 to 0 eV": 0.97, "0 to 0.3 eV": 1.16, "0 to 1.5 eV": 0.52}, "shares_at_the_fermi_level_percent": {"Ni 3d": 52, "Rh 4d": 24, "Mn 3d": 12, "the rest": 12}, "states_at_the_fermi_level_per_eV_per_atom_of_its_element": {"Mn 3d": 0.47, "Ni 3d": 1.06, "Rh 4d": 0.97}}, "ground_state": {"method": "r²SCAN", "program": "our DFT code", "energy_above_hull_meV_per_atom": 59, "magnetic_order": "antiferromagnetic"}, "notes_on_the_results": {"notes": ["Within 1.5 eV of the Fermi level the density of states, per eV and atom and averaged over about 0.1 eV, is highest (2.76) at −1.45 eV. Within 1.5 eV of the Fermi level it is lowest (0.14) at +0.90 eV."]}, "run_times": {"this_property": ["Our DFT code, r²SCAN single point with density of states (8 atoms, 500 k-points, 2,916-point k-mesh for the density of states, spin-polarised): 93 s on 16 vCPUs (Intel Xeon)."]}}